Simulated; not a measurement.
{"formula": "ScCoGa", "space_group": "C2/m", "property": "plasma frequency and Fermi velocity", "method": {"name": "r²SCAN", "program": "The DFT code and BoltzTraP2 26.3.1", "known_error": "In our tests on 28 metals, its plasma frequencies missed the measured ones by 13% in the median and were mostly too high, most of all in the magnets Fe and FeSn, at 1.7 and 2.6 times the measured."}, "notes": ["BoltzTraP2 interpolated the bands from 319 irreducible k-points. The sums over the Fermi surface are at 300 K, without spin–orbit coupling. The plasma frequency is Drude's, unscreened. All electrons are taken to have one mean free path λ, which isn't calculated. Correlations that make electrons heavier are left out.", "These are the figures of the magnetic order that is given, and can change much with that order.", "The remaining notes are on the crystal's structure and ground state.", "r²SCAN puts the magnetic metals Cr, Fe and Co too low in energy beside many of their compounds, so one that has been made can seem unstable, most of all where that element is among its competing phases.", "r²SCAN can give a metal moments that are too large, or that the real one lacks, and can choose the wrong order."], "caution": "The crystal's structure or ground state is in some doubt; see the notes after the results.", "structure": {"cell": {"a": 9.318, "b": 4.109, "c": 6.514, "beta": 130.32}, "sites": [["Sc", "4i", 0.0597, 0, 0.3121], ["Co", "4i", 0.355, 0, 0.3054], ["Ga", "4i", 0.324, 0, 0.8929]], "relaxed_in": "r²SCAN", "starting_structure": "a guess, made by putting other elements into another crystal's structure, and relaxing or resizing it with learned potentials"}, "values": {"plasma_frequency_eV": 3.01, "rms_fermi_velocity_1e5_m_per_s": 3.5, "resistivity_times_mean_free_path_1e-16_ohm_m2": 20.7, "lowest_plasma_frequency_eV": 1.72, "highest_plasma_frequency_eV": 4.14, "resistivity_times_mean_free_path_along_best_axis_1e-16_ohm_m2": 12.1, "resistivity_times_mean_free_path_along_worst_axis_1e-16_ohm_m2": 43.2}, "ground_state": {"method": "r²SCAN", "program": "dft", "energy_above_hull_meV_per_atom": 58, "magnetic_order": "antiferromagnetic"}, "notes_on_the_results": {"notes": ["The plasma frequency is 4.14 eV along b, 2.67 along a and 1.72 normal to the ab plane, with a root mean square of 3.01. On their own k-mesh, these sums have 0.45 states per eV and atom at the Fermi level.", "The resistivity times λ is 12.1 × 10⁻¹⁶ Ω m² along b, 25.3 at 6° from a and 43.2 at 6° from the normal to the ab plane, with a harmonic mean of 20.7.", "The remaining notes are on the crystal's structure and ground state.", "Another structure of this formula, one built by analogy with a form of YCoGa, in space group Pnma, lies 22 meV per atom below the crystal.", "Against the structure on which the magnetic orders were first compared, the lowest one's relaxation strains the crystal by up to 3.3% and shifts atoms by up to 0.09 Å."]}, "run_times": {"this_property": ["r²SCAN single point with band energies, 3 runs (12 atoms, 540 k-points, spin-polarised): from 59 s (bands at 124 k-points) to 91 s (bands at 320 k-points) on 16 vCPUs (Intel Xeon), summing to 3.7 min.", "BoltzTraP2, band interpolation and Boltzmann transport, 2 runs (12 atoms, 14 bands): 5 s (124 irreducible k-points) and 6 s (319 irreducible k-points) on 4 vCPUs (AMD EPYC).", "Together these used 59 vCPU-minutes."]}}